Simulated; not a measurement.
{"formula": "CeIr3Si2", "space_group": "P6/mmm", "property": "a calculation that gave no result", "of": {"calculation": "small strains"}, "method": {"name": "small strains, for the crystal as relaxed in r²SCAN", "program": "The DFT code for the ground state"}, "notes": ["The remaining notes are on the crystal's structure and ground state.", "A real form can lie above another if it is made at high pressure or temperature. DFT can also misrank two forms, as r²SCAN puts rutile above anatase, and hcp Co above bcc.", "r²SCAN leaves the 4f electron of trivalent Ce at the Fermi level, which can make an insulator a metal. A partly filled 4f shell has several states in r²SCAN, and a calculation can end in one that is up to 0.1 eV per atom above the lowest.", "r²SCAN can give a metal moments that are too large, or that the real one lacks, and can choose the wrong order."], "structure": {"cell": {"a": 5.596, "c": 3.664}, "sites": [["Ce", "1a", 0, 0, 0], ["Ir", "3g", 0.5, 0, 0.5], ["Si", "2c", "1/3", "2/3", 0]], "relaxed_in": "r²SCAN", "starting_structure": "a calculated one from the Materials Project"}, "ground_state": {"method": "r²SCAN", "program": "dft", "energy_above_hull_meV_per_atom": 63, "magnetic_order": "antiferromagnetic"}, "notes_on_the_results": {"notes": ["A strained cell's electrons did not reach self-consistency.", "The remaining notes are on the crystal's structure and ground state.", "Another structure of this formula, a measured one (COD 1008679) in space group Imma, lies 35 meV per atom below the crystal."]}, "run_times": {"this_calculation": ["r²SCAN relaxation in a fixed cell for the elastic constants, 5 runs (24 atoms, 245 k-points, spin-polarised): from 18 min (15 steps) to 45 min (14 steps) on 16 vCPUs (AMD EPYC), summing to 2.2 h.", "r²SCAN relaxation in a fixed cell for the elastic constants, with its SCF unconverged, 5 runs (24 atoms, 245 k-points, spin-polarised): from 11 min to 63 min (7 steps) on 16 vCPUs (AMD EPYC), summing to 2.6 h.", "Together these used 77 vCPU-hours."]}}